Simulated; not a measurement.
{"formula": "Ti6Pd5Cu", "space_group": "Immm", "property": "orbital make-up of the electronic states", "method": {"name": "r²SCAN, with Löwdin's projections of the states", "program": "our DFT code", "known_error": "In our tests on 61 crystals, our DFT code and VASP agreed within 0.05 eV on a centre and 1 point on a share nine times in ten, but another choice of orbitals often changes a share by 10 to 60% of itself, and typically moves a centre by 0.1 eV, or by 0.3 for an early metal's d and 0.7 for a metal's p."}, "notes": ["Our DFT code projects the states on free atoms' orbitals, made orthogonal by Löwdin's method, and our own script averages over energy, so counts and shares are approximate.", "A shell's centre is the mean energy of the middle 80% of its filled states, over all its element's atoms, and its marks are the means around their 10% and 90% points. Its count includes its share of the bonds, so a formally empty shell has one too.", "Energies are from the Fermi level, and states are counted down to −12 eV, or −17 for Ti 3d. A shell may have gaps between its marks, so its centre is a mean and needn't be a level. Weight in a distant band can pull a mark far out, and the centre too.", "Densities of states are of both spins, and are converged to about 5%, except beside narrow peaks and in dips. Those at the Fermi level are averaged over about 0.1 eV, so beside a steep edge they take in its tail.", "The rest of the states lies in shells that aren't named, such as most elements' outer s, or in no orbital, as between the atoms. Most metals' empty p shells aren't projected on, so their neighbours' counts and shares take in part of that weight.", "The remaining notes are on the crystal's structure and ground state.", "r²SCAN can give a metal moments that are too large, or that the real one lacks, and can choose the wrong order."], "values": {"filled_shells": {"Ti 3d": {"electrons_per_atom": 2.9, "centre_eV": -1.75, "lower_mark_eV": -4.6, "upper_mark_eV": -0.2}, "Pd 4d": {"electrons_per_atom": 9.2, "centre_eV": -3.86, "lower_mark_eV": -5.0, "upper_mark_eV": -2.3}, "Cu 3d": {"electrons_per_atom": 9.6, "centre_eV": -3.32, "lower_mark_eV": -4.3, "upper_mark_eV": -2.4}}, "states_at_the_fermi_level_per_eV_per_atom": 0.8, "mean_states_per_eV_per_atom_in_ranges_from_the_fermi_level": {"−1.5 to 0 eV": 0.83, "−0.3 to 0 eV": 0.9, "0 to 0.3 eV": 0.8, "0 to 1.5 eV": 1.03}, "shares_at_the_fermi_level_percent": {"Ti 3d": 71, "Pd 4d": 14, "Cu 3d": 2, "the rest": 13}, "states_at_the_fermi_level_per_eV_per_atom_of_its_element": {"Ti 3d": 1.14, "Pd 4d": 0.27, "Cu 3d": 0.18}}, "structure": {"cell": {"a": 3.965, "b": 7.731, "c": 11.926}, "sites": [["Ti", "4g", 0, 0.2529, 0], ["Ti", "8l", 0, 0.2487, 0.3346], ["Pd", "2b", 0, 0.5, 0.5], ["Pd", "4i", 0, 0, 0.1677], ["Pd", "4j", 0.5, 0, 0.3372], ["Cu", "2c", 0.5, 0.5, 0]], "relaxed_in": "r²SCAN", "starting_structure": "a calculated one from the Alexandria database"}, "ground_state": {"method": "r²SCAN", "program": "our DFT code", "energy_above_hull_meV_per_atom": 47, "magnetic_order": "antiferromagnetic"}, "notes_on_the_results": {"notes": ["Within 1.5 eV of the Fermi level the density of states, per eV and atom and averaged over about 0.1 eV, is highest (1.31) at +1.10 eV. Within 1.5 eV of the Fermi level it is lowest (0.55) at the lower end of that range."]}, "run_times": {"this_property": ["Our DFT code, r²SCAN single point with density of states (24 atoms, 135 k-points, 918-point k-mesh for the density of states, spin-polarised): 2.2 min on 16 vCPUs (AMD EPYC)."]}}